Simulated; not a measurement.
{"material": "amorphous Si₀.₇Mg₀.₃O₁.₇ on 4H-SiC", "family": "amorphous insulators on GaN and silicon carbide", "design": {"channel": "4H-SiC", "host": "Si", "guest": "Mg", "share": 0.3, "nitrogen": 0}, "what": "one cell of amorphous Si₀.₇Mg₀.₃O₁.₇", "formula": "Mg13O75Si31", "method": "Quenched from the melt with the learned potential PET-MAD, which also gave the vibrations, and relaxed with its cell in r²SCAN (our DFT code). The gap with vibrations is from one snapshot, so its difference from the gap at rest is noisy. A gap is at Γ. It passes over one filled level for every 20 anions, and up to as many empty ones that are spread over fewer than ten atoms. The optical permittivity is from r²SCAN in VASP.", "check_against_measurements": {"summary": "Barriers for holes were compared with 18 photoemission values from three groups, mostly of simple oxides on GaN. A change of insulator within one group's values was 0.63 eV off, against 1.03 eV for predicting no change, but among the metal oxides alone it was hardly better than predicting no change. Barriers for electrons failed the same check (1.6 eV off, no better than no change), and oxynitrides, the interface's own dipole and the other properties are unchecked.", "properties": {"barrier for holes": {"bar": "missed, with an error in a change of 0.63 eV, where 0.5 was allowed and predicting no change gives 1.03", "least_change_taken_as_resolved": "0.65 eV"}}, "failed": {"barrier for electrons": "an error in a change of 1.63 eV, against a bar of 0.50 and 1.60 for predicting no change"}}, "known_limit": "Against 12 measured cases on GaN and SiC, ten of this method's conduction edges were within about 0.8 eV, as often high as low. MgO's was about 3 eV too low, and that of an oxide of Al and Ti 1.5 eV too high. So a change in the barrier for electrons between insulators was no better than predicting none.", "caveats": ["By our own rule, a cell is partly crystallised if its cations' strongest Bragg peak is over half a perfect crystal's. Glassy ones have 0.15 to 0.4 of it, and some lie between.", "The hybrid's gaps of these glasses can miss those of real films by about 2 eV either way. Silica's is 9.9 eV against a measured 8.9 (Afanas'ev and Stesmans, 2000), and MgO's barriers on GaN are 2.3 eV for holes and 0.1 for electrons, against a measured 1.2 and 2.8 (Supardan and colleagues, 2019)."], "quench_ps": 14.7, "partly_crystallised": false, "density_g_cm3": 2.385, "optical_permittivity_zz": 2.257, "gap_ev": {"r2scan": 4.798, "hse06": 5.893, "dielectric_dependent_pbe0": 8.581, "dielectric_dependent_pbe0_with_vibrations": 8.368}, "cations": {"Mg": {"anions_around": 4.538, "median_bond_angstrom": 2.015}, "Si": {"anions_around": 4.0, "median_bond_angstrom": 1.621}}, "largest_force_left_ev_angstrom": 0.018, "structure_from_learned_potential": {"lattice_angstrom": [[11.826, 0.0, 0.0], [0.0, 11.826, 0.0], [0.0, 0.0, 11.826]], "sites_fractional": [["O", 0.4492, 0.5785, 0.3219], ["O", 0.0003, 0.0892, 0.6505], ["O", 0.755, 0.7378, 0.4693], ["O", 0.4291, 0.2644, 0.777], ["Si", 0.3717, 0.8081, 0.7422], ["Si", 0.1176, 0.7801, 0.6996], ["Mg", 0.6506, 0.5231, 0.099], ["Si", 0.8172, 0.6182, 0.4538], ["O", 0.2499, 0.0275, 0.4111], ["O", 0.1599, 0.5667, 0.3366], ["O", 0.0361, 0.9943, 0.4442], ["Si", 0.7129, 0.0918, 0.9495], ["Si", 0.9415, 0.6289, 0.2282], ["O", 0.0599, 0.4866, 0.5268], ["Mg", 0.7889, 0.0381, 0.2036], ["Si", 0.7772, 0.8587, 0.8747], ["Mg", 0.9413, 0.0907, 0.8184], ["O", 0.3691, 0.3688, 0.2978], ["O", 0.2857, 0.4474, 0.4932], ["Mg", 0.1331, 0.3289, 0.9966], ["O", 0.0367, 0.7331, 0.2156], ["Si", 0.131, 0.0162, 0.3478], ["O", 0.4216, 0.0601, 0.8766], ["Si", 0.4635, 0.4019, 0.7959], ["O", 0.2637, 0.0081, 0.0085], ["O", 0.4538, 0.0329, 0.4953], ["Si", 0.017, 0.2306, 0.6341], ["O", 0.0639, 0.3089, 0.1498], ["O", 0.775, 0.3055, 0.3802], ["O", 0.801, 0.403, 0.8183], ["O", 0.8908, 0.1839, 0.1818], ["O", 0.7394, 0.9924, 0.3684], ["O", 0.6939, 0.9668, 0.8939], ["Si", 0.9356, 0.3797, 0.8241], ["O", 0.4493, 0.657, 0.5256], ["O", 0.2503, 0.7966, 0.6787], ["O", 0.1952, 0.2044, 0.8953], ["O", 0.8282, 0.6825, 0.1763], ["O", 0.1345, 0.9062, 0.2607], ["Si", 0.0275, 0.868, 0.1738], ["Si", 0.731, 0.7565, 0.1126], ["Si", 0.5022, 0.1455, 0.8103], ["O", 0.6811, 0.0999, 0.0827], ["Si", 0.3821, 0.9548, 0.9597], ["O", 0.6204, 0.6128, 0.6517], ["O", 0.7467, 0.1436, 0.5355], ["O", 0.6427, 0.9398, 0.5634], ["O", 0.9921, 0.5179, 0.1721], ["Si", 0.7931, 0.2719, 0.5133], ["O", 0.0611, 0.8602, 0.0398], ["Si", 0.519, 0.99, 0.6067], ["Si", 0.0246, 0.1794, 0.1738], ["Si", 0.166, 0.0887, 0.9626], ["O", 0.9224, 0.6221, 0.366], ["O", 0.7287, 0.5236, 0.4118], ["O", 0.2917, 0.0834, 0.6346], ["O", 0.9818, 0.3798, 0.9501], ["O", 0.8669, 0.5798, 0.5819], ["Si", 0.3276, 0.0902, 0.5061], ["Mg", 0.1763, 0.7296, 0.313], ["O", 0.6768, 0.3536, 0.0194], ["Si", 0.996, 0.5515, 0.6272], ["O", 0.1624, 0.354, 0.366], ["Si", 0.6967, 0.428, 0.9087], ["O", 0.3383, 0.2215, 0.4617], ["O", 0.1429, 0.2702, 0.6337], ["O", 0.4389, 0.4773, 0.6837], ["O", 0.6073, 0.1724, 0.8932], ["O", 0.83, 0.144, 0.9149], ["Si", 0.2965, 0.3364, 0.4089], ["O", 0.7718, 0.4476, 0.203], ["O", 0.5996, 0.4094, 0.808], ["O", 0.4681, 0.4746, 0.1271], ["Si", 0.9878, 0.9771, 0.5689], ["Mg", 0.5788, 0.2295, 0.0604], ["O", 0.9317, 0.2673, 0.5347], ["O", 0.3517, 0.8554, 0.8677], ["Mg", 0.1415, 0.4441, 0.2086], ["O", 0.0763, 0.1153, 0.0611], ["O", 0.6949, 0.8675, 0.1861], ["O", 0.4248, 0.2706, 0.0534], ["O", 0.05, 0.8769, 0.633], ["O", 0.0888, 0.7874, 0.8335], ["Si", 0.484, 0.6057, 0.6475], ["Mg", 0.2569, 0.2069, 0.7328], ["O", 0.9081, 0.9171, 0.8688], ["Si", 0.4352, 0.6979, 0.3929], ["Mg", 0.6858, 0.8355, 0.3507], ["Mg", 0.7136, 0.4814, 0.6821], ["Mg", 0.6915, 0.7661, 0.6226], ["O", 0.8548, 0.9507, 0.5611], ["O", 0.9202, 0.939, 0.1964], ["O", 0.4275, 0.6841, 0.7455], ["Si", 0.7477, 0.0134, 0.5004], ["Mg", 0.9013, 0.3741, 0.1208], ["O", 0.7064, 0.554, 0.9479], ["O", 0.4002, 0.4429, 0.9095], ["Si", 0.4672, 0.4586, 0.2661], ["O", 0.6152, 0.684, 0.1198], ["O", 0.0964, 0.1271, 0.2792], ["O", 0.9879, 0.4759, 0.7397], ["O", 0.7557, 0.7935, 0.7626], ["O", 0.5312, 0.7822, 0.3414], ["Mg", 0.5258, 0.8192, 0.1715], ["Si", 0.3815, 0.3968, 0.0416], ["O", 0.5454, 0.0929, 0.6927], ["O", 0.4605, 0.8846, 0.6698], ["O", 0.2499, 0.4213, 0.0735], ["Si", 0.1608, 0.4779, 0.4383], ["O", 0.4569, 0.9113, 0.0598], ["O", 0.5845, 0.398, 0.3005], ["Si", 0.0362, 0.8866, 0.9096], ["Si", 0.7197, 0.4174, 0.3239], ["O", 0.9617, 0.258, 0.7611], ["O", 0.7829, 0.7875, 0.9906], ["O", 0.0899, 0.0114, 0.8726], ["O", 0.3162, 0.7543, 0.3729], ["O", 0.7303, 0.3561, 0.5923], ["O", 0.0708, 0.6617, 0.6524]]}, "structure_after_r2scan": {"lattice_angstrom": [[12.002, 0.076, 0.056], [0.076, 11.914, 0.271], [0.056, 0.271, 11.626]], "sites_fractional": [["O", 0.4309, 0.5926, 0.3101], ["O", 0.9863, 0.0911, 0.6469], ["O", 0.7574, 0.7362, 0.4681], ["O", 0.4334, 0.2605, 0.771], ["Si", 0.3681, 0.8033, 0.742], ["Si", 0.1165, 0.7825, 0.7022], ["Mg", 0.6526, 0.517, 0.1018], ["Si", 0.8229, 0.6193, 0.4545], ["O", 0.2514, 0.0231, 0.4155], ["O", 0.1689, 0.5697, 0.3361], ["O", 0.0353, 0.0053, 0.4421], ["Si", 0.7094, 0.0883, 0.9504], ["Si", 0.9516, 0.6346, 0.2316], ["O", 0.0693, 0.4942, 0.5323], ["Mg", 0.7922, 0.0345, 0.2049], ["Si", 0.7812, 0.8602, 0.8741], ["Mg", 0.935, 0.0935, 0.8174], ["O", 0.3889, 0.3728, 0.3108], ["O", 0.2883, 0.4419, 0.5014], ["Mg", 0.1306, 0.3157, 0.9994], ["O", 0.0453, 0.7358, 0.2196], ["Si", 0.1358, 0.018, 0.349], ["O", 0.4195, 0.0552, 0.8757], ["Si", 0.4653, 0.3942, 0.7945], ["O", 0.2573, 0.0047, 0.004], ["O", 0.4542, 0.0322, 0.4945], ["Si", 0.0072, 0.2308, 0.626], ["O", 0.053, 0.3155, 0.1594], ["O", 0.7536, 0.3076, 0.3785], ["O", 0.7996, 0.3982, 0.8203], ["O", 0.8973, 0.164, 0.1915], ["O", 0.7325, 0.9915, 0.3658], ["O", 0.696, 0.9643, 0.8976], ["Si", 0.933, 0.3759, 0.8241], ["O", 0.4535, 0.6517, 0.5229], ["O", 0.2482, 0.7916, 0.6788], ["O", 0.1998, 0.2061, 0.8831], ["O", 0.8369, 0.6856, 0.1829], ["O", 0.1341, 0.9089, 0.2651], ["Si", 0.0286, 0.8706, 0.1807], ["Si", 0.7369, 0.7523, 0.1151], ["Si", 0.501, 0.1401, 0.8082], ["O", 0.6802, 0.0942, 0.0861], ["Si", 0.3747, 0.949, 0.9573], ["O", 0.621, 0.6128, 0.6568], ["O", 0.7444, 0.1389, 0.533], ["O", 0.6426, 0.9362, 0.5651], ["O", 0.0029, 0.5296, 0.1696], ["Si", 0.7807, 0.2699, 0.513], ["O", 0.0603, 0.8716, 0.0439], ["Si", 0.5196, 0.9856, 0.6074], ["Si", 0.0256, 0.1827, 0.1774], ["Si", 0.1659, 0.0926, 0.9555], ["O", 0.9318, 0.6219, 0.3714], ["O", 0.7394, 0.5248, 0.4128], ["O", 0.2927, 0.0768, 0.6392], ["O", 0.9805, 0.3736, 0.9512], ["O", 0.8703, 0.5781, 0.5851], ["Si", 0.3279, 0.0848, 0.5076], ["Mg", 0.1832, 0.7322, 0.3154], ["O", 0.6696, 0.3494, 0.0274], ["Si", 0.9993, 0.5556, 0.6305], ["O", 0.1729, 0.3598, 0.3657], ["Si", 0.6939, 0.4221, 0.9115], ["O", 0.3364, 0.2173, 0.4639], ["O", 0.133, 0.2623, 0.6165], ["O", 0.444, 0.4756, 0.6814], ["O", 0.6018, 0.1662, 0.8941], ["O", 0.8225, 0.1438, 0.9118], ["Si", 0.3034, 0.3376, 0.4133], ["O", 0.7872, 0.4535, 0.2], ["O", 0.5987, 0.4036, 0.8116], ["O", 0.4493, 0.482, 0.1186], ["Si", 0.9834, 0.9805, 0.567], ["Mg", 0.5761, 0.2223, 0.0657], ["O", 0.9184, 0.2738, 0.5298], ["O", 0.3457, 0.8521, 0.8666], ["Mg", 0.1431, 0.4446, 0.2076], ["O", 0.0841, 0.1395, 0.0544], ["O", 0.6952, 0.8624, 0.1816], ["O", 0.4257, 0.2693, 0.0658], ["O", 0.0516, 0.8823, 0.6329], ["O", 0.0906, 0.7943, 0.8387], ["Si", 0.4864, 0.6047, 0.65], ["Mg", 0.2506, 0.2071, 0.7192], ["O", 0.9088, 0.9207, 0.8679], ["Si", 0.4315, 0.7032, 0.3922], ["Mg", 0.6821, 0.8361, 0.3499], ["Mg", 0.7105, 0.4752, 0.6798], ["Mg", 0.6947, 0.7621, 0.6253], ["O", 0.8547, 0.948, 0.5557], ["O", 0.9164, 0.9281, 0.2072], ["O", 0.4252, 0.6796, 0.7468], ["Si", 0.7455, 0.0107, 0.4988], ["Mg", 0.9148, 0.4001, 0.1135], ["O", 0.7056, 0.5472, 0.9453], ["O", 0.3949, 0.4321, 0.9049], ["Si", 0.4629, 0.4756, 0.2587], ["O", 0.6254, 0.6773, 0.1234], ["O", 0.1121, 0.1301, 0.2731], ["O", 0.9899, 0.475, 0.7439], ["O", 0.7615, 0.8008, 0.7599], ["O", 0.5303, 0.7822, 0.3393], ["Mg", 0.5311, 0.812, 0.166], ["Si", 0.376, 0.3918, 0.0423], ["O", 0.546, 0.0851, 0.6925], ["O", 0.4584, 0.8793, 0.6688], ["O", 0.2443, 0.4088, 0.0724], ["Si", 0.1683, 0.4792, 0.4416], ["O", 0.4471, 0.9011, 0.0598], ["O", 0.5933, 0.4415, 0.2759], ["Si", 0.0357, 0.8932, 0.9103], ["Si", 0.7236, 0.4289, 0.319], ["O", 0.9607, 0.2589, 0.7581], ["O", 0.7892, 0.7809, 0.9893], ["O", 0.0841, 0.02, 0.8718], ["O", 0.3148, 0.7649, 0.3836], ["O", 0.7176, 0.3471, 0.5969], ["O", 0.0653, 0.6672, 0.6592]]}, "run_times": ["r²SCAN and HSE06 on the channel's crystal in our DFT code (8 atoms): 8 s on 16 vCPUs (Intel Xeon).", "melt, quench and vibrations of the glass with PET-MAD, 6 runs (119 atoms): 2,478 to 2,575 s each on 4 vCPUs (AMD EPYC).", "r²SCAN relaxation of the glass in our DFT code, 6 runs (119 atoms): 84 to 289 s each on 16 vCPUs (AMD EPYC).", "levels of the glass in our DFT code, once with HSE06 and twice with dielectric-dependent PBE0, 6 runs (119 atoms): 257 to 471 s each on 16 vCPUs (AMD EPYC, Intel Xeon).", "melt and quench of the insulator on the channel with PET-MAD, 10 runs (288 atoms): 910 to 1,775 s each on 16 vCPUs (AMD EPYC, Intel Xeon).", "r²SCAN relaxation of the stack in our DFT code, 10 runs (384 atoms): 166 to 439 s each on 16 vCPUs (AMD EPYC, Intel Xeon)."]}